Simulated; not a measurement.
{"property": "binding energies and charge levels of a defect pair", "host": "anatase TiO₂", "formula": "TiO2", "space_group": "I4_1/amd", "defect": "Y on a site of Ti next to a vacancy of O", "symbol": "Y_Ti–v_O", "method": "The defects' values and the gaps are calculated by DFT, and not measured. The main ones are the hybrid HSE06's, with r²SCAN's beside them where those were obtained. The program is the DFT code, a plane-wave PAW code, at 420 eV, with one mean-value k-point in each supercell. In every functional the cell is held at r²SCAN's lattice, and the host's sites and the distances between them are r²SCAN's. At each charge r²SCAN relaxed many starts in the small cell (sites, bonds made or broken, spins and random moves), and the best of those in the main cell. HSE06 then relaxed the best few at the charges that might be stable, with further starts where a carrier might settle on one atom. Charged cells have Kumagai and Oba's correction (Phys. Rev. B 89, 195205), by our own code, with the static permittivity. Band edges are the perfect crystal's in the same functional, a hybrid's from a coarse mesh plus r²SCAN's change to a fine one, and they aren't shifted to the measured gap. As a check of the size, r²SCAN's lowest structures were relaxed again in the large cell. There is no spin–orbit coupling, dispersion term or vibrational energy. Each run's spin is collinear and fixed. Open shells with no net spin were tried only on dangling bonds in a covalent crystal, or where some moments had turned over by themselves. Holes on separate anions were mostly tried only with parallel spins, so their net spin is undecided.", "known_error": "Against 60 measured levels of pairs, most of them in Si and none a deep one in an oxide, this method's HSE06 missed by 0.09 eV on average and by at most 0.42, so close levels or spins may be in the wrong order, and 14 of the 60 came out metastable or at or beyond a band's edge. Against 18 measured binding energies HSE06 missed by 0.21 eV on average and by at most 0.74, nearly always binding too strongly. Other functionals' values weren't checked against measurements. Levels in wide-gap oxides and nitrides are probably less sure, since they move with the share of exact exchange. The large cell moved about 95% of r²SCAN's levels and bindings by 0.09 eV or less, though it tends to move a layered host's further. Searching 61 defects again, with three times the random moves, found a lower state in HSE06 for 5 of them, by 0.2 to 0.5 eV, and at 7 of 183 stable charges.", "definitions": "The two parts are nearest neighbours of their kinds of site, and an interstitial lies beside its partner or on an atom beside it. A binding energy is the separate parts' energy less the pair's, so it's positive where they attract. At a fixed charge the parts share it in the cheapest way that their counted states allow, which may leave a hole (h⁺) or an electron (e⁻) to the crystal. At a given Fermi level each has its own stable charge, and electrons come and go at that level. A neutral defect is the lowest of its neutral state and its charged ones with their carriers given to the crystal, at the band's edge or self-trapped. Each charge has the lowest sites, shape and spin that were found for it, so a level may join states on unlike sites. Levels are thermodynamic. Stable charges, structures and unlabelled values are HSE06's. A level at or just beyond an edge is of a localised state, and may lie inside the real gap, above all where HSE06's is too narrow. Another functional's values are for the same charges, from its own valence band, and may lie outside its own gap. They're left out where no such state was obtained in it, or its lowest isn't counted. A state isn't counted if a carrier has over 30% of its weight spread on the far half of the atoms, so shallow, hydrogen-like levels are missing, and such a donor or acceptor shows as charged across the gap. Nor is one in which the host breaks down at an extreme charge, by joining its anions with more holes than the parts bring or by further atoms leaving their sites, though most that have a milder charge's shape do count, as do most pairs with v_O at +2. Such states weren't searched in full. A state's energy is its cell's less the perfect cell's, with its electrons exchanged at the valence band's top and no reservoir for its atoms. Its nearest atoms are in Å from its middle. An atom's moment is the spin in its share of the cell, which can be a neighbour's dangling bond's. A small v is a vacancy.", "notes_with_values_in_HSE06_unless_they_name_another_method": ["Some of these results are doubtful; see the notes after them."], "band_gap_eV": {"HSE06": 3.65, "r2SCAN": 2.53}, "binding_energies": {"at_fixed_charge": [{"reaction": "Y_Ti(0) + v_O(+2) → Y_Ti–v_O(+2)", "binding_eV": {"HSE06": -0.08, "r2SCAN": 0.07, "r2SCAN_in_the_large_cell": 0.06}}, {"reaction": "Y_Ti(-1) + v_O(+2) → Y_Ti–v_O(+1)", "binding_eV": {"HSE06": 0.12, "r2SCAN": 0.25, "r2SCAN_in_the_large_cell": 0.26}}], "by_fermi_level_in_HSE06": [{"fermi_level": "the host's own trapped hole's", "reaction": "Y_Ti(+1) + v_O(+2) + e⁻ → Y_Ti–v_O(+2)", "doubt": "Undecided, since in HSE06 it would move by -1.0 eV with the rearranged states that aren't counted.", "binding_eV": {"HSE06": -0.43}}, {"fermi_level": "mid-gap", "reaction": "Y_Ti(-1) + v_O(+2) → Y_Ti–v_O(+1)", "binding_eV": {"HSE06": 0.12}}, {"fermi_level": "the conduction band's bottom", "reaction": "Y_Ti(-1) + v_O(+2) → Y_Ti–v_O(+1)", "binding_eV": {"HSE06": 0.12}}], "between_neutral_defects_in_HSE06": {"binding_eV": {"HSE06": 2.82}, "with_their_carriers_in_the_crystal": ["Y_Ti–v_O(+1)", "v_O(+2)"]}, "further_apart_in_r2SCAN": {"charge": 1, "about": "Some pairings beyond nearest neighbours, on the nearest pair's kinds of site, each relaxed once at its spin, with no search. A negative energy means that it's bound more strongly.", "pairings": [{"sites_apart_Å": 3.87, "energy_above_the_nearest_pair_eV": {"r2SCAN": 0.27}}, {"sites_apart_Å": 4.24, "energy_above_the_nearest_pair_eV": {"r2SCAN": 0.1}}, {"sites_apart_Å": 4.27, "energy_above_the_nearest_pair_eV": {"r2SCAN": -0.6}}, {"sites_apart_Å": 4.27, "energy_above_the_nearest_pair_eV": {"r2SCAN": 0.11}}, {"sites_apart_Å": 4.27, "energy_above_the_nearest_pair_eV": {"r2SCAN": 0.16}}]}}, "stable_charges_in_HSE06": [2, 1], "charge_transition_levels": [{"transition": "(+2/+1)", "above_valence_band_eV": {"HSE06": 0.74, "r2SCAN": 0.08, "r2SCAN_in_the_large_cell": 0.07}, "below_conduction_band_in_HSE06_eV": 2.9}], "parts_alone": {"Y_Ti": {"stable_charges_in_HSE06": [1, 0, -1], "charge_transition_levels": [{"transition": "(+1/0)", "above_valence_band_eV": {"HSE06": 0.85, "r2SCAN": 0.18, "r2SCAN_in_the_large_cell": 0.17}, "below_conduction_band_in_HSE06_eV": 2.79}, {"transition": "(0/-1)", "above_valence_band_eV": {"HSE06": 0.94, "r2SCAN": 0.26, "r2SCAN_in_the_large_cell": 0.27}, "below_conduction_band_in_HSE06_eV": 2.7}]}, "v_O": {"stable_charges_in_HSE06": [2], "charge_transition_levels": []}}, "states": [{"method": "HSE06", "charge": 2, "stable_for_fermi_levels_eV": [0.0, 0.74], "net_spin_μB": 1, "structure": "One Y lies on a 6-fold site of Ti, with 5 O at 2.13 to 2.26 Å. A 3-fold site of O is empty, 2.05 Å from the Y. Its largest moments, in μB, are 0.89 on O.", "energy_eV": {"HSE06": -787.729}, "of_which_Kumagai_Oba_correction_eV": 0.176, "nearest_atoms": ["Y 0.00 0.01 1.03", "O 2.06 -0.01 1.55", "O -2.07 -0.01 1.54", "O 0.01 -1.99 0.26", "O 0.01 2.00 0.27", "O 0.00 0.00 3.29", "Ti 0.00 -2.30 -1.58", "Ti -0.01 2.30 -1.57", "O 1.82 1.80 -1.85"], "next_state_found": {"method": "HSE06", "higher_by_eV": {"HSE06": 0.06}, "net_spin_μB": 1, "structure": "One Y lies on a 6-fold site of Ti, with 5 O at 2.14 to 2.16 Å. A 3-fold site of O is empty, 1.99 Å from the Y. Its largest moments, in μB, are 0.88 on O."}}, {"method": "HSE06", "charge": 1, "stable_for_fermi_levels_eV": [0.74, 3.65], "net_spin_μB": 0, "structure": "One Y lies on a 6-fold site of Ti, with 5 O at 2.12 to 2.15 Å. A 3-fold site of O is empty, 1.97 Å from the Y.", "energy_eV": {"HSE06": -786.985}, "of_which_Kumagai_Oba_correction_eV": 0.063, "nearest_atoms": ["Y 0.00 0.00 0.99", "O 2.04 -0.01 1.54", "O -2.05 -0.01 1.53", "O 0.01 -2.02 0.29", "O 0.01 2.04 0.30", "O 0.00 0.00 3.14", "Ti 0.00 -2.32 -1.56", "Ti -0.01 2.32 -1.54", "O 1.82 1.81 -1.82"]}, {"method": "HSE06", "charge": 0, "stable_for_fermi_levels_eV": null, "net_spin_μB": 1, "structure": "One Y lies on a 6-fold site of Ti, with 5 O at 2.10 to 2.24 Å. A 3-fold site of O is empty, 1.85 Å from the Y. Its largest moments, in μB, are 0.67 on Ti.", "energy_eV": {"HSE06": -782.841}, "of_which_Kumagai_Oba_correction_eV": 0}], "search": {"charges_tried": [-1, 0, 1, 2], "r2SCAN_relaxations_in_the_small_cell": 189, "r2SCAN_relaxations_in_the_main_cell": 14, "HSE06_relaxations": 13}, "host_crystal": {"lattice": "relaxed in r²SCAN", "primitive_cell_Å": ["-3.7778 0.0000 0.0000", "0.0000 -3.7778 0.0000", "1.8889 1.8889 4.7916"], "atoms_Å": ["Ti 0.0000 -0.9445 1.1979", "Ti -1.8889 -0.9445 3.5937", "O 0.0000 -2.8334 0.7885", "O -1.8889 0.9445 4.0031", "O 0.0000 -0.9445 3.1843", "O -1.8889 -0.9445 1.6073"], "static_permittivity_in_r2SCAN_xx_yy_zz": [57.0, 57.0, 27.0], "supercells": {"small": {"atoms": 72, "nearest_image_Å": 9.6}, "main": {"atoms": 162, "nearest_image_Å": 12.8, "matrix": [[2, -1, 2], [1, -2, -2], [4, 1, 1]], "k_point": [0.23, -0.23, -0.208]}, "large": {"atoms": 324, "nearest_image_Å": 16.5}}}, "notes_on_the_results": {"notes_with_values_in_HSE06_unless_they_name_another_method": ["Y_Ti–v_O(+1) was, in r²SCAN, 0.63 eV lower with its parts further apart, which isn't counted.", "Y_Ti(+1) has a state in which atoms of the host have joined or left their sites to take the further holes, which isn't counted. It would lie under the less positive charges for a Fermi level below 1.15 eV. The state that is given lies 0.50 eV above it.", "Y_Ti(+2) has a state in which atoms of the host have joined or left their sites to take the further holes, which isn't counted. It would lie under the less positive charges for a Fermi level below 1.11 eV.", "In HSE06 the host traps a hole by itself, 0.51 eV from the band's edge, so a further one that a defect holds no more than 0.05 eV deeper isn't counted."]}, "run_times": ["search of many r²SCAN relaxations, four at a time, in the small cell, 7 runs (71 to 72 atoms): 637 to 1,357 s each on 16 vCPUs (AMD EPYC).", "r²SCAN relaxation, in the main cell, 20 runs: 55 to 445 s each on 8 vCPUs (AMD EPYC, Intel Xeon).", "HSE06 band edges, in the primitive cell (6 atoms): 9 s on 32 vCPUs (AMD EPYC).", "r²SCAN band edges, in the primitive cell, 2 runs (6 atoms): 6 to 23 s each on 32 vCPUs (AMD EPYC).", "HSE06 relaxation, in the main cell, 14 runs: 6 to 33 s each on one H100.", "r²SCAN relaxation, in the large cell, 3 runs: 5 to 13 s each on one H100."]}